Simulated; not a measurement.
{"formula": "SrSi7N10", "space_group": "Pc", "property": "Pockels effect", "method": {"name": "r²SCAN perturbation theory for χ⁽²⁾, the Raman tensors, the Born charges and the vibrations at Γ, in a clamped cell at 0 K and at low optical frequency", "program": "The DFT code, with our own scripts for combining those by Veithen, Gonze and Ghosez's formula", "known_error": "In our tests on ten bulk crystals with gaps over 1.5 eV in r²SCAN, a main entry was typically 16% from the measured one and 0.6 to 1.3 times it, but three or four times off against films of AlN and GaN, and other entries were rougher."}, "notes": ["r is in Voigt's notation, with x along a, y along b and z normal to both. Symmetry gives the entries that aren't listed, and all change sign in the inverted crystal.", "Each largest value is over all polarisations of the light and directions of the field. The field's sense, which isn't given, is the one that makes r positive, and its parts' signs follow that.", "A field E changes the refractive index n by −n³rE/2.", "The electrons' and the ions' parts are given for the six largest entries only.", "The remaining notes are on the crystal's structure and ground state.", "The gap in r²SCAN is typically 20 to 30% too narrow, by our tests."], "values": {"largest_r_pm_per_V": 2.22, "largest_n3r_pm_per_V": 17.5, "largest_n3r_over_the_permittivity_along_the_field_pm_per_V": 0.74, "of_the_largest_r": {"light_polarised": "along c", "field": "at θ = 22° from z and φ = 0° from x", "electrons_part_pm_per_V": -0.05, "ions_part_pm_per_V": 2.28, "clamped_permittivity_along_the_field": 25.2, "vibrations_that_give_most": [{"frequency_cm-1": 42, "part_pm_per_V": 2.17, "kinetic_energy": "78% on Sr, 11% on N and 11% on Si"}]}, "of_the_largest_n3r_over_the_permittivity": {"light_polarised": "at θ = 26° from z and φ = 173° from x", "field": "at θ = 29° from z and φ = 103° from x", "refractive_index": 1.991, "r_pm_per_V": 1.7, "electrons_part_pm_per_V": -0.07, "ions_part_pm_per_V": 1.78, "clamped_permittivity_along_the_field": 18.2, "vibrations_that_give_most": [{"frequency_cm-1": 42, "part_pm_per_V": 1.6, "kinetic_energy": "78% on Sr, 11% on N and 11% on Si"}]}, "r_pm_per_V": {"r33": 1.98, "r13": 1.55, "r31": 0.9, "r11": 0.89, "r23": 0.61, "r21": 0.34, "r62": -0.29, "r53": -0.2, "r51": 0.1, "r42": 0.03}, "electrons_parts_pm_per_V": {"r33": -0.01, "r13": 0.22, "r31": 0.16, "r11": 0.07, "r23": -0.05, "r21": -0.17}, "ions_parts_pm_per_V": {"r33": 1.99, "r13": 1.33, "r31": 0.73, "r11": 0.83, "r23": 0.66, "r21": 0.51}, "refractive_indices_for_light_polarised": {"at θ = 34° from z and φ = 0° from x": 1.978, "along b": 1.98, "at θ = 56° from z and φ = 180° from x": 1.996}}, "structure": {"cell": {"a": 6.835, "b": 6.729, "c": 9.61, "beta": 106.11}, "sites": [["Sr", "2a", 0.005, 0.0507, 0.0054], ["Si", "2a", 0.1015, 0.3761, 0.3556], ["Si", "2a", 0.2852, 0.3654, 0.6721], ["Si", "2a", 0.4121, 0.0258, 0.3372], ["Si", "2a", 0.467, 0.3708, 0.9773], ["Si", "2a", 0.5972, 0.0267, 0.649], ["Si", "2a", 0.6548, 0.3805, 0.2811], ["Si", "2a", 0.8419, 0.395, 0.5913], ["N", "2a", 0.0635, 0.3821, 0.532], ["N", "2a", 0.2037, 0.156, 0.3335], ["N", "2a", 0.2471, 0.416, 0.8405], ["N", "2a", 0.3827, 0.1317, 0.6879], ["N", "2a", 0.4524, 0.4619, 0.1411], ["N", "2a", 0.5043, 0.1175, 0.9931], ["N", "2a", 0.6319, 0.1298, 0.3006], ["N", "2a", 0.6644, 0.4986, 0.4406], ["N", "2a", 0.7952, 0.1659, 0.6437], ["N", "2a", 0.872, 0.422, 0.2263]], "relaxed_in": "r²SCAN", "starting_structure": "a calculated one from the Materials Project"}, "ground_state": {"method": "r²SCAN", "program": "dft", "energy_above_hull_meV_per_atom": 16, "magnetic_order": "none"}, "notes_on_the_results": {"notes": ["The electrons' response keeps r²SCAN's own gap, which is about 4.6 eV on its k-mesh, though a mesh can miss the band edges. The cell is clamped, as above its acoustic resonances, so the part that a piezoelectric strain adds is left out.", "An assumed error of 0.06 eV/Å² in the force constants could change the largest r by about 0.43 pm/V.", "The product n³r is largest for about the same light and field as r.", "An assumed error of 0.06 eV/Å² in the force constants could change the r in the largest n³r over the permittivity by about 0.32 pm/V."]}, "run_times": {"this_property": ["r²SCAN DFPT Raman tensors and χ⁽²⁾ with their ground state (36 atoms, 18 k-points, further k-points of its own for the field's response): 1.9 min on 16 vCPUs (AMD EPYC).", "r²SCAN DFPT Γ-point phonons, permittivity and Born charges with their ground state (36 atoms, 24 k-points, further k-points of its own for the field's response): 1.7 min on 16 vCPUs (AMD EPYC).", "Together these used 57 vCPU-minutes."]}}